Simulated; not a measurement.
{"formula": "Ca3BN3", "space_group": "P4/mmm", "property": "point defect", "of": {"defect": "Nd on Ca's site", "site": ["Ca", "1a", 0, 0, 0]}, "method": {"name": "r²SCAN supercell at one k-point, searched from several starting structures in PBEsol, corrected for its size, and set against HSE06's band edges, with the 4f electrons of Nd held in the core, as many as Nd³⁺ has", "program": "VASP 6.6.1, with our DFT code for the band edges and the permittivity, and pydefect 0.10.1 for the correction", "known_error": "This sort of defect wasn't checked systematically, but donors' levels deeper than 0.1 eV were 0.4 eV from measured ones on average, and anion vacancies' 0.6 eV; any level at which the 4f shell of Nd gains or loses an electron is missing, and so is any charge that needs one; formation energies were 0.5 eV off for Schottky and Frenkel pairs, nearly all in halides, and a like calculation of neutral oxygen vacancies was 0.8 eV off."}, "notes": ["Charges from +1 to −1 were calculated, in a supercell of 56 atoms whose images lie 10.0 Å apart. There, at one mean-value k-point, away from Γ, VASP relaxed twelve defect structures with PBEsol, and then, with r²SCAN, the best at each charge that the defect held. A relaxation stops, often at its first step in the second functional, once it is predicted to gain under 4 meV more in the first or 8 meV in the second, and that gain is counted. One that runs out of steps may have up to 50 meV left. The size correction (after Kumagai and Oba) uses a static permittivity of 14.7 to 16.2 by axis. Of two sites it is on the one that is lowest at a charge of +1, by 0.47 eV in PBEsol. Its other charges were started only there, and on another site its levels may differ.", "The 4f electrons of Nd are held in the core, so any band edge, level or trapping that they would bring is left out.", "Only the nearest neighbours are listed, so longer bonds may be left out."], "caution": "Some of these results are doubtful; see the notes after them.", "structure": {"cell": {"a": 3.548, "c": 8.108}, "sites": [["Ca", "1a", 0, 0, 0], ["Ca", "2h", 0.5, 0.5, 0.2771], ["B", "1b", 0, 0, 0.5], ["N", "1c", 0.5, 0.5, 0], ["N", "2g", 0, 0, 0.334]], "relaxed_in": "r²SCAN", "starting_structure": "a measured one from the Crystallography Open Database"}, "values": {"host_band_gap_eV": 1.33, "stable_charges": [1, 0], "further_charges_may_be_stable": true, "transition_levels": [{"charges": "+1/0", "above_valence_band_eV": null, "below_conduction_band_eV": null}], "formation_energy_with_fermi_level_at_valence_band_top_eV": {"+1": -1.05, "0": null}, "formation_energy_with_fermi_level_in_mid_gap_eV": -0.39, "growth_for_these_energies": {"favours_the_defect": "most", "chemical_potentials_from_elements_at_0_K_eV": {"Nd": -0.48, "Ca": -0.04}, "in_equilibrium_with": ["solid Ca₃B₂N₄ from the Materials Project", "solid NdB₄ from the Materials Project", "solid NdN from the Materials Project"]}}, "ground_state": {"method": "r²SCAN", "program": "our DFT code", "energy_above_hull_meV_per_atom": 0, "magnetic_order": "none"}, "notes_on_the_results": {"notes": ["Aligned by the mean electrostatic potential, HSE06's valence-band top lies 0.38 eV below r²SCAN's, and its conduction-band bottom 0.08 eV above r²SCAN's, whose gap is 0.87 eV with the supercell's settings. Unless it is said below, a deep level stays put while those edges move, so its depth changes by that edge's shift.", "The level (+1/0) isn't settled: at a charge of 0, not every starting structure settled in the search for a distortion that traps its electron. It isn't known whether the defect can turn negative.", "At a charge of +1, it has 6 N at 2.48 to 2.66 Å, where Ca had 6 N at 2.51 to 2.71 Å.", "These further numbers aren't settled. With a calculated band mass of 0.4 free-electron masses, a hydrogen-like model would bind the electron at a charge of 0 by roughly 0.022 eV.", "These numbers aren't settled, and are only for information. With the Fermi level at the valence-band top, the formation energy came out at 0.25 eV or less at a charge of 0. A bound isn't a run's energy, but that of the next charge with a weakly bound carrier added.", "With the Fermi level at the valence-band top, the formation energy is 1.96 eV at a charge of −1. By these runs that charge is never stable, and in a larger cell the defect may not keep it.", "N₂ is taken as no richer than at 1000 K and 1 bar, and all else is at 0 K. With the Fermi level less than 1.05 eV above the valence-band top its energy is below zero, so it would form until it had pushed the Fermi level back.", "The remaining notes are on the crystal's structure and ground state.", "At its size, the gap in r²SCAN is typically 20 to 40% too narrow, by our tests, and can be under half the real one."]}, "run_times": {"this_property": ["Our DFT code, r²SCAN single point (7 atoms, 100 k-points): 6 s on 4 vCPUs (AMD EPYC).", "Our DFT code, HSE06 single point (7 atoms, 144 k-points): 15 s on 16 vCPUs (AMD EPYC).", "Our DFT code, r²SCAN single point with band energies (7 atoms, 216 k-points, bands at 4 k-points): 6 s on 4 vCPUs (AMD EPYC).", "Our DFT code, r²SCAN DFPT Γ-point phonons, permittivity and Born charges with their ground state (7 atoms, 216 k-points, further k-points of its own for the field's response): 26 s on 16 vCPUs (AMD EPYC).", "pydefect, finite-size charge corrections, 12 runs: 2 to 4 s each on 4 vCPUs (AMD EPYC), summing to 35 s.", "Its runs, timed or not, include those on the perfect crystal, and any on an element, but not those behind its hull of competing phases."]}}